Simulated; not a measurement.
{"formula": "LaTa7O19", "space_group": "P-6c2", "property": "band gap", "method": {"name": "HSE06, without phonons or spin–orbit coupling, but for the values that name the coupling", "program": "dft"}, "notes": ["The change that spin–orbit coupling makes to the gap is from HSE06 made self-consistent with it."], "caution": "The crystal's structure or ground state is in some doubt; see the notes after the results.", "structure": {"cell": {"a": 6.243, "c": 20.029}, "sites": [["La", "2a", 0, 0, 0], ["Ta", "2c", "1/3", "2/3", 0], ["Ta", "12l", 0.0265, 0.3351, 0.1563], ["O", "4g", 0, 0, 0.1327], ["O", "4h", "1/3", "2/3", 0.1681], ["O", "6k", 0.0425, 0.2905, 0.25], ["O", "12l", 0.0977, 0.3888, 0.0575], ["O", "12l", 0.4206, 0.0877, 0.6538]], "relaxed_in": "r²SCAN", "starting_structure": "a calculated one from the Materials Project"}, "values": {"band_gap_eV": 4.72, "gap_type": "direct", "valence_top_at": "K", "conduction_bottom_at": "K", "least_direct_gap_eV": 4.72, "band_gap_with_spin_orbit_eV": 4.59, "gap_type_with_spin_orbit": "indirect", "least_direct_gap_with_spin_orbit_eV": 4.63}, "ground_state": {"method": "r²SCAN", "program": "dft", "energy_above_hull_meV_per_atom": 0, "band_gap_eV": 3.68, "band_gap_with_spin_orbit_eV": 3.57, "magnetic_order": "none"}, "notes_on_the_results": {"notes": ["The conduction bands are as low at M, to within 0.01 eV.", "The remaining notes are on the crystal's structure and ground state.", "The ground state's band edges weren't searched for again with spin–orbit coupling, so its gap with that may be too wide."], "on_the_method": {"known_error": "In our tests on 35 oxides of early transition metals to which it gave over 4 eV, HSE06's gap was always wider than the measured one, mostly an edge of absorption, by 1.0 eV on average."}}, "run_times": {"this_property": ["HSE06 single point with band energies (54 atoms, 9 k-points, bands at 1 k-point): 59 s on 16 vCPUs (AMD EPYC).", "HSE06+SOC single point with band energies (54 atoms, 9 k-points, bands at 1 k-point): 7.8 min on 32 vCPUs (Intel Xeon).", "Together these used 4.4 vCPU-hours."]}}